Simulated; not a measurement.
{"series": "Y on C's site in different crystals, at a charge of +3, as a scatterer of heat", "what_changes": "the host, in order of its own conductivity", "about": "These values are gathered from the members' own records, and the series may have further members that aren't given here. A pair of members is compared in the methods that have both. The methods disagree on it if two put it in opposite orders, each by more than any stated margin, and it's otherwise too close to tell if one is within that margin. Signs are counted likewise. A percentage is null where the mean size is within the margin. Agreement between methods doesn't show that they're right.", "quantities": [{"quantity": "the thermal resistivity that 1e20 defects per cm³ add at 300 K, in m K/kW", "methods_and_checks": ["Each value is from VASP's force constants in that method, our T-matrix for one defect, and phono3py's Boltzmann equation, with our own sum over the three lowest branches. HSE06 and PBEsol take part of their force constants from r²SCAN, so the three aren't independent. Scattering by free carriers is left out, and for dopants that give them the measured added resistivity is typically four times r²SCAN's. For other impurities r²SCAN's is typically off by a factor of 1.6, either way. Both missed our pass mark of 1.5. Defects nearly always lower the conductivity, so the tally of signs says little here."], "members": [{"member": "4H-SiC", "note": "It's at 2a (0, 0, 0.1874). In r²SCAN the guest has moved 1.0 Å off the site of the C that it replaces, so it isn't a plain substitution, and is more like an interstitial beside a vacancy.", "r²SCAN": 6.33, "HSE06": 6.12, "PBEsol": 7.05}, {"member": "3C-SiC", "note": "In r²SCAN the guest has moved 1.0 Å off the site of the C that it replaces, so it isn't a plain substitution.", "r²SCAN": 5.73, "HSE06": 6.54, "PBEsol": 6.17}], "agreement": {"all methods": {"on_each_member's_sign": {"agree": 2, "disagree": 0}, "on_each_pair's_order": {"agree": 0, "disagree": 1}}, "HSE06 against r²SCAN": {"on_each_member's_sign": {"agree": 2, "disagree": 0}, "on_each_pair's_order": {"agree": 0, "disagree": 1}, "mean_difference": 0.3, "mean_absolute_difference_as_percent_of_the_mean_size": 8.5, "mean_absolute_difference_in_changes_between_members_as_percent_of_their_mean_size": 170.0}, "PBEsol against r²SCAN": {"on_each_member's_sign": {"agree": 2, "disagree": 0}, "on_each_pair's_order": {"agree": 1, "disagree": 0}, "mean_difference": 0.58, "mean_absolute_difference_as_percent_of_the_mean_size": 9.6, "mean_absolute_difference_in_changes_between_members_as_percent_of_their_mean_size": 46.7}}}, {"quantity": "the fall in the conductivity, as a mean over directions, at 300 K with 1e20 defects per cm³, in per cent", "methods_and_checks": ["Each value is from VASP's force constants in that method, our T-matrix for one defect, and phono3py's Boltzmann equation, with our own sum over the three lowest branches. HSE06 and PBEsol take part of their force constants from r²SCAN, so the three aren't independent. Scattering by free carriers is left out, and for dopants that give them the measured added resistivity is typically four times r²SCAN's. For other impurities r²SCAN's is typically off by a factor of 1.6, either way. Both missed our pass mark of 1.5. Defects nearly always lower the conductivity, so the tally of signs says little here."], "members": [{"member": "4H-SiC", "note": "It's at 2a (0, 0, 0.1874). In r²SCAN the guest has moved 1.0 Å off the site of the C that it replaces, so it isn't a plain substitution, and is more like an interstitial beside a vacancy.", "r²SCAN": 72.3, "HSE06": 73.5, "PBEsol": 74.5}, {"member": "3C-SiC", "note": "In r²SCAN the guest has moved 1.0 Å off the site of the C that it replaces, so it isn't a plain substitution.", "r²SCAN": 73.2, "HSE06": 77.2, "PBEsol": 74.1}], "agreement": {"margin": 1.0, "all methods": {"on_each_member's_sign": {"agree": 2, "disagree": 0}, "on_each_pair's_order": {"agree": 0, "disagree": 0, "too_close_to_tell": 1}}, "HSE06 against r²SCAN": {"on_each_member's_sign": {"agree": 2, "disagree": 0}, "on_each_pair's_order": {"agree": 0, "disagree": 0, "too_close_to_tell": 1}, "mean_difference": 2.6, "mean_absolute_difference_as_percent_of_the_mean_size": 3.6, "mean_absolute_difference_in_changes_between_members_as_percent_of_their_mean_size": null}, "PBEsol against r²SCAN": {"on_each_member's_sign": {"agree": 2, "disagree": 0}, "on_each_pair's_order": {"agree": 0, "disagree": 0, "too_close_to_tell": 1}, "mean_difference": 1.55, "mean_absolute_difference_as_percent_of_the_mean_size": 2.1, "mean_absolute_difference_in_changes_between_members_as_percent_of_their_mean_size": null}}}, {"quantity": "the guest's mean stiffness against being moved alone, as a change in per cent from that of the atom that it replaces", "methods_and_checks": ["Each value is from VASP's force constants in that method, our T-matrix for one defect, and phono3py's Boltzmann equation, with our own sum over the three lowest branches. HSE06 and PBEsol take part of their force constants from r²SCAN, so the three aren't independent. Scattering by free carriers is left out, and for dopants that give them the measured added resistivity is typically four times r²SCAN's. For other impurities r²SCAN's is typically off by a factor of 1.6, either way. Both missed our pass mark of 1.5."], "members": [{"member": "4H-SiC", "note": "It's at 2a (0, 0, 0.1874). In r²SCAN the guest has moved 1.0 Å off the site of the C that it replaces, so it isn't a plain substitution, and is more like an interstitial beside a vacancy.", "r²SCAN": -12.0, "HSE06": -13.0, "PBEsol": -17.0}, {"member": "3C-SiC", "note": "In r²SCAN the guest has moved 1.0 Å off the site of the C that it replaces, so it isn't a plain substitution.", "r²SCAN": -26.0, "HSE06": -25.0, "PBEsol": -27.0}], "agreement": {"margin": 2.0, "all methods": {"on_each_member's_sign": {"agree": 2, "disagree": 0}, "on_each_pair's_order": {"agree": 1, "disagree": 0}}, "HSE06 against r²SCAN": {"on_each_member's_sign": {"agree": 2, "disagree": 0}, "on_each_pair's_order": {"agree": 1, "disagree": 0}, "mean_difference": 0.0, "mean_absolute_difference_as_percent_of_the_mean_size": 5.3, "mean_absolute_difference_in_changes_between_members_as_percent_of_their_mean_size": 14.3}, "PBEsol against r²SCAN": {"on_each_member's_sign": {"agree": 2, "disagree": 0}, "on_each_pair's_order": {"agree": 1, "disagree": 0}, "mean_difference": -3.0, "mean_absolute_difference_as_percent_of_the_mean_size": 15.8, "mean_absolute_difference_in_changes_between_members_as_percent_of_their_mean_size": 28.6}}}]}